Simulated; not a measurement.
{"formula": "SrRhZnSn2", "space_group": "P4/nmm", "property": "Mössbauer parameters", "of": {"nucleus": "119Sn"}, "method": {"name": "r²SCAN", "program": "dft", "known_error": "In our tests its isomer shifts missed 27 measured ones by 0.12 mm/s on average, and its splittings were typically a quarter off, and too large for tin(II)."}, "notes": ["The parameters are for atoms at rest. Velocities are for the γ ray of 23.87 keV. The splitting has the sign of eQVzz, for the excited level's tabulated quadrupole moment Q of −132 mb (Stone, IAEA, INDC(NDS)-0833, 2021). A site's number counts its element's sites in the structure's order.", "The isomer shift is against CaSnO₃ or SnO₂, from the density at the nucleus by a straight line that is fitted to the measured shifts of 27 sites. How well it ranks similar crystals hasn't been tested.", "Spin–orbit coupling is left out, which can move the gradients at and beside Sn. In our tests it moved some heavy elements' by next to nothing, and Bi's in Bi₂Se₃ by over half."], "values": {"sites": {"Sn1": {"isomer_shift_mm_per_s": 1.73, "quadrupole_splitting_mm_per_s": 0.34, "Vzz_1e21_V_per_m2": -4.06, "asymmetry": 0, "Vzz_axis": "along c"}, "Sn2": {"isomer_shift_mm_per_s": 1.88, "quadrupole_splitting_mm_per_s": 0.3, "Vzz_1e21_V_per_m2": -3.56, "asymmetry": 0, "Vzz_axis": "along c (towards a neighbouring Rh)"}}, "mean_isomer_shift_mm_per_s": 1.81}, "structure": {"origin_choice": 2, "cell": {"a": 4.607, "c": 10.963}, "sites": [["Sr", "2c", 0.25, 0.25, 0.2499], ["Rh", "2c", 0.25, 0.25, 0.6188], ["Zn", "2a", 0.75, 0.25, 0], ["Sn", "2b", 0.75, 0.25, 0.5], ["Sn", "2c", 0.25, 0.25, 0.8564]], "relaxed_in": "r²SCAN", "starting_structure": "a calculated one from the Open Quantum Materials Database"}, "ground_state": {"method": "r²SCAN", "program": "dft", "energy_above_hull_meV_per_atom": 40, "magnetic_order": "none"}, "notes_on_the_results": {"notes": ["By Löwdin's projections, Sn1's valence shell holds 1.32 s and 2.63 p electrons, of which the p orbital along the axis of Vzz holds 0.95 electrons, and the two across it 0.84 each on average; Sn2's valence shell holds 1.47 s and 3.42 p electrons, of which the p orbital along the axis of Vzz holds 1.10 electrons, and the two across it 1.16 each on average. These counts move charge from anions to cations, so they compare only between sites with like neighbours, and to about 0.03 electron. In our tests an imbalance of under 0.2 electron followed the gradient poorly. In a few test crystals an s electron was worth about +3.6 mm/s of shift, and a p electron −0.4."]}, "run_times": {"this_property": ["r²SCAN single point with electric field gradients (10 atoms, 1,620 k-points): 20 s on 16 vCPUs (AMD EPYC).", "r²SCAN single point with electric field gradients (10 atoms, 784 k-points): 26 s on 4 vCPUs (AMD EPYC).", "r²SCAN single point (10 atoms, 384 k-points): 24 s on 4 vCPUs (AMD EPYC).", "Together these used 8.7 vCPU-minutes."]}}